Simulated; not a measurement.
{"material": "P4/mmm MnGa(101) on C2/c CaGa₄O₇(100)", "family": "metals on semiconductors and insulators", "design": {"substrate": "CaGa4O7", "film": "MnGa", "fit": 1}, "method": "One abrupt interface between two stoichiometric slabs in vacuum, at 0 K, with the film strained to the substrate. Indices are on the axes of each space group's standard setting. Each crystal was relaxed beforehand in r²SCAN+rVV10 in VASP. The learned potential PET-MAD ranked its faces and endings, and with D3 chose the arrangement, and but for magnetic metals and some other magnets set the film's thinning and inner displacements and each slab's far face, which DFT holds as they are. r²SCAN+rVV10 in our DFT code (PAW, 480 eV, dipole correction) relaxed up to 6 Å on each side of the interface, and the same atoms of each slab alone, for up to three pairs of endings. The values are those of the pair with the highest work of separation less the cost of its two cuts, which is the potential's less what the bare slabs gain in DFT. Band edges are those of the unstrained bulk crystals in HSE06, plus any spin–orbit shift from r²SCAN in VASP, lined up by the atoms' potentials in each slab's middle, and followed to the interface along any field there.", "check_against_measurements": {"summary": "The barriers were compared with published measurements on 249 pairs, whatever face was measured and with a pair's two barriers related by its measured gap, and were 0.45 eV off for electrons and 0.53 for holes (root mean square), with the largest misses on wide gaps. Their differences between two substrates under one metal beat predicting none, though for electrons only narrowly without the gaps of over 5 eV, but those between two metals on one substrate didn't: they were 0.44 eV off against 0.38, though 70% of those measured at 0.2 eV or more had the right sign. The works were compared with those of 62 pairs, mostly from liquid drops on ceramics or glass and then raised by 28% (the median by which the solid metals' calculated surface energies exceed their liquids' measured surface tensions), and were 0.76 J/m² too high on average, most of all on nitrides, SiC and diamond, and their differences were worse than predicting none (1.04 against 0.54 J/m²). The dipole is unchecked. Where two metals' barriers were calculated to differ by 0.65 eV or more, the measured difference was typically a third of that, so a ranking of metals is the calculation's, and may not hold in real contacts. The 25 electron barriers that were calculated at 0.6 eV or less, with 1.5 eV or more for holes, were 0.5 eV too low on average. About a fifth of the library was added after this comparison: most of its magnets, ordered alloys and semimetals, every crystal of over 24 atoms, and those with Pr, Nd or a noble gas. Eleven electron barriers with those metals, seven of them Cr's, were then 0.77 eV off, or 0.43 without Cr on BN, which was 2.2 eV too low. Three more were stopped unfinished.", "properties": {"electron barrier": {"bar": "missed, with an error in a change of substrate of 0.63 eV, against a bar of 0.40 and 1.31 for predicting no change", "least_change_taken_as_resolved": "0.65 eV"}, "hole barrier": {"bar": "missed, with an error in a change of substrate of 0.80 eV, against a bar of 0.40 and 1.71 for predicting no change", "least_change_taken_as_resolved": "0.8 eV"}}, "failed": {"a barrier's change between two metals on one substrate": "an error of 0.44 eV, against a bar of 0.40 and 0.38 for predicting no change", "work of separation": "an error in a change of 1.04 J/m², against a bar of 0.45 and 0.54 for predicting no change"}}, "warnings": ["r²SCAN often makes a magnetic metal's moments too large, as it may MnGa's.", "Nothing tests how far the two crystals would react in time, or whether this interface could be grown. Other faces, endings or oxygen contents can give very different values."], "caution": "Some of these results are doubtful; see the notes after them.", "substrate": {"formula": "CaGa4O7", "space_group": "C2/c", "lattice_lengths_A": [13.099, 9.117, 5.619], "face": "(100)", "cells_in_the_ending": 1, "outer_planes_before_relaxing": "O₂, Ga₂ at 0.4 Å, Ga₂O₄ at 1.0 Å, Ca₂O₂ at 2.4 Å", "on_the_relaxed_bare_face": "each element's outermost atom lies at a depth of 0.0 Å for O, 0.7 Å for Ga and 2.3 Å for Ca", "hse06_gap_eV": 4.48, "r2scan_rvv10_gap_without_spin_orbit_coupling_eV": 3.27, "spin_orbit_coupling_included": true, "bare_ionisation_energy_eV": 8.28, "bare_electron_affinity_eV": 3.8}, "film": {"formula": "MnGa", "space_group": "P4/mmm", "lattice_lengths_A": [2.766, 2.766, 3.642], "face": "(101)", "cells_in_the_ending": 1, "outer_planes_before_relaxing": "Mn₂Ga₂, Mn₂Ga₂ at 2.2 Å", "on_the_relaxed_bare_face": "each element's outermost atom lies at a depth of 0.0 Å for Ga and 0.1 Å for Mn", "note": "The lattice lengths are the unstrained crystal's, and the bare levels the strained film's.", "bare_work_function_eV": 4.62}, "fit": "2 cells of MnGa(101) on 1 of CaGa₄O₇(100), with [010] along [001], in 51.2 Å² and 120 atoms; the film is strained by +1.6% and −0.3% in the plane and −0.7% along its normal", "values": {"electron_barrier_eV": 1.44, "hole_barrier_eV": 3.05, "work_of_separation_J_per_m2": 1.68, "shortest_distance_across_A": 1.92, "interface_dipole_eV": -0.61}, "standard_errors": {}, "definitions": {"electron_barrier_eV": "The substrate's conduction edge less the Fermi level.", "hole_barrier_eV": "The Fermi level less the substrate's valence edge.", "work_of_separation_J_per_m2": "The energy to part the interface into two relaxed slabs, with the film still strained.", "shortest_distance_across_A": "The shortest distance between an atom of the substrate and one of the film.", "interface_dipole_eV": "How far joining raises the film's levels against the substrate's, from where a common vacuum level puts them."}, "search": ["the learned potential PET-MAD, with D3's dispersion, relaxed 32 placings of 3 pairs of endings, and has a work of separation of 2.54 J/m² for this one", "CaGa₄O₇ ends, before relaxing and in one cell of its face, in O₂, Ga₂ at 0.4 Å, Ga₂O₄ at 1.0 Å, Ca₂O₂ at 2.4 Å", "MnGa ends, before relaxing and in one cell of its face, in Mn₂Ga₂, Mn₂Ga₂ at 2.2 Å", "MnGa's (101) is (111) on the fcc-like axes that are often used for it", "the potential has no spin, and was given V in place of Mn", "in the search, magnetic MnGa kept its bulk's structure throughout"], "other_endings": ["in the same DFT with CaGa₄O₇ ending in CaO, Ga₂O₄ at 1.5 Å, Ga₂ at 2.0 Å, O₂ at 2.4 Å (the cut goes through a plane of Ca₂O₂, and leaves it partly filled, with CaO), which ranks 0.53 J/m² behind: electron barrier 0.48 eV, hole barrier 4.00 eV, dipole +1.29 eV and work of separation 1.00 J/m², with a bare ionisation energy of 7.33 eV for CaGa₄O₇ and Mn–O nearest across (its joined cell's furthest atom, of Ca, moved 1.36 Å; less sure, for charge in r²SCAN's own bands and a rearranged joined cell)", "in the same DFT with CaGa₄O₇ ending in Ca₂O₂, Ga₂O₄ at 1.5 Å, Ga₂ at 2.0 Å, O₂ at 2.4 Å, which ranks 0.61 J/m² behind: electron barrier 0.71 eV, hole barrier 3.77 eV, dipole +2.17 eV and work of separation 1.11 J/m², with a bare ionisation energy of 6.22 eV for CaGa₄O₇ and Mn–O nearest across (its joined cell's furthest atom, of Ca, moved 0.76 Å)"], "bonding": "shortest distance across 1.92 Å (Mn–O, the film's atom first); contacts within 1.17 times their covalent radii and 0.7 Å of both atoms' shortest: Mn–O 3.9 per nm² at 1.92–1.93 Å, Ga–Ga 3.9 per nm² at 2.72–2.76 Å, Mn–Ga 7.8 per nm² at 2.86–2.90 Å", "magnetism": ["bulk MnGa is antiferromagnetic, with 3.4 µB on Mn, which came lowest from 6 collinear starts in VASP's r²SCAN before it was relaxed, by 32 meV for each magnetic atom; longer and non-collinear orders weren't tried, and the real crystal's may differ", "in our DFT code's spheres, which differ from VASP's, its magnetic atoms nearest the interface have 3.3 to 3.6 µB on Mn, against 3.9 µB on Mn at the bare face; inside the slab they have 3.4 µB on Mn", "MnGa's cells are counted as magnetic ones, and its slab's moments needn't cancel", "with spins started as in the bulk, the joined cell has −1.0 µB, and its parts 0.0"], "moments_of_the_structures_atoms_bohr_magnetons": [-0.0, -0.0, -0.0, -0.0, 0.0, -0.0, 0.0, 0.0, 0.0, 0.0, -0.0, -0.0, -0.0, -0.0, -0.0, 0.0, -0.0, -0.0, -0.0, -0.0, -0.0, -0.0, -0.0, -0.0, -0.0, -0.0, -0.0, -0.0, -0.0, -0.0, -0.0, -0.0, -0.0, -0.0, -0.0, -0.0, -0.0, -0.0, -0.0, -0.0, -0.0, -0.0, -0.0, -0.0, -0.0, -0.0, 0.0, 0.0, -0.0, -0.0, -0.0, -0.0, -0.0, -0.0, 0.0, 0.0, 0.0, -0.0, 0.0, 0.0, -0.0, -0.0, -0.01, -0.0, 0.02, 0.02, -0.0, -0.0, -0.01, -0.0, -0.06, -0.06, 3.87, 0.02, -3.88, -0.02, 3.45, -0.0, -3.46, 0.0, 3.44, -0.0, -3.43, 0.0, 3.44, 0.0, -3.42, -0.0, 3.39, -0.0, -3.53, 0.01, 3.59, -0.0, -3.33, -0.0, 3.87, 0.02, -3.88, -0.02, 3.45, -0.0, -3.46, 0.0, 3.43, -0.0, -3.44, -0.0, 3.44, 0.0, -3.43, -0.0, 3.38, -0.0, -3.52, 0.0, 3.58, -0.03, -3.34, 0.05], "structure": {"cell_A": [[5.619, 0.0, 0.0], [0.0, 9.117, 0.0], [0.0, 0.0, 44.8]], "symbols": "O O Ga Ga Ga Ga O O O O Ca Ca O O O O O O Ga Ga Ga Ga O O O O Ga Ga Ga Ga O O O O Ca Ca O O O O O O Ga Ga Ga Ga O O O O Ga Ga Ga Ga O O O O Ca Ca O O O O O O Ga Ga Ga Ga O O Mn Ga Mn Ga Mn Ga Mn Ga Mn Ga Mn Ga Mn Ga Mn Ga Mn Ga Mn Ga Mn Ga Mn Ga Mn Ga Mn Ga Mn Ga Mn Ga Mn Ga Mn Ga Mn Ga Mn Ga Mn Ga Mn Ga Mn Ga Mn Ga", "substrate_atoms": 72, "positions_from_the_learned_potential_A": [[2.09, 5.29, 7.24], [4.9, 3.83, 7.25], [0.72, 8.23, 7.94], [3.53, 0.88, 7.94], [0.45, 5.01, 7.91], [3.26, 4.1, 7.91], [2.48, 8.51, 8.06], [5.29, 0.6, 8.06], [5.39, 6.77, 8.11], [2.58, 2.34, 8.12], [0.81, 2.08, 9.58], [3.62, 7.04, 9.58], [0.5, 4.29, 9.67], [3.31, 4.82, 9.67], [4.61, 2.23, 10.95], [1.8, 6.89, 10.95], [2.04, 0.62, 10.96], [4.85, 8.5, 10.96], [4.15, 3.98, 11.05], [1.34, 5.13, 11.05], [3.77, 0.75, 11.59], [0.96, 8.36, 11.59], [2.46, 3.98, 12.0], [5.26, 5.14, 12.0], [3.73, 0.58, 13.46], [0.93, 8.54, 13.46], [2.35, 3.78, 13.87], [5.16, 5.34, 13.87], [2.08, 0.57, 14.37], [4.89, 8.54, 14.37], [4.07, 3.96, 14.45], [1.26, 5.16, 14.45], [1.49, 2.28, 14.45], [4.3, 6.84, 14.45], [2.53, 6.43, 15.89], [5.34, 2.69, 15.89], [2.53, 8.78, 15.89], [5.34, 0.34, 15.89], [0.76, 6.84, 17.33], [3.57, 2.28, 17.33], [3.8, 5.16, 17.34], [0.99, 3.96, 17.34], [0.17, 8.54, 17.42], [2.98, 0.57, 17.42], [5.53, 5.34, 17.92], [2.72, 3.78, 17.92], [4.14, 8.54, 18.33], [1.33, 0.58, 18.33], [5.43, 5.14, 19.79], [2.62, 3.98, 19.79], [4.02, 8.31, 20.18], [1.21, 0.82, 20.18], [3.79, 5.12, 20.69], [0.98, 4.0, 20.69], [0.09, 8.6, 20.81], [2.9, 0.53, 20.8], [3.17, 6.81, 20.75], [0.36, 2.32, 20.77], [4.28, 1.69, 22.23], [1.48, 7.42, 22.22], [4.19, 4.17, 22.24], [1.39, 4.96, 22.23], [2.41, 2.28, 23.43], [5.22, 6.86, 23.42], [0.13, 0.47, 23.71], [2.94, 8.67, 23.65], [2.05, 4.02, 23.65], [4.86, 5.13, 23.63], [1.81, 0.83, 24.39], [4.59, 8.28, 24.38], [0.51, 4.35, 24.75], [3.31, 4.85, 24.75], [0.41, 8.33, 37.56], [1.82, 1.49, 37.56], [0.41, 3.77, 37.56], [1.82, 6.05, 37.56], [0.41, 6.66, 35.37], [1.82, 8.94, 35.37], [0.41, 2.1, 35.37], [1.82, 4.38, 35.37], [0.41, 5.0, 33.18], [1.82, 7.27, 33.18], [0.41, 0.44, 33.18], [1.82, 2.72, 33.18], [0.41, 3.33, 31.0], [1.82, 5.61, 31.0], [0.41, 7.89, 31.0], [1.82, 1.05, 31.0], [0.41, 1.66, 28.81], [1.82, 3.94, 28.81], [0.41, 6.22, 28.81], [1.82, 8.5, 28.81], [0.41, 9.11, 26.62], [1.82, 2.27, 26.62], [0.41, 4.55, 26.62], [1.82, 6.83, 26.62], [3.22, 8.33, 37.56], [4.62, 1.49, 37.56], [3.22, 3.77, 37.56], [4.62, 6.05, 37.56], [3.22, 6.66, 35.37], [4.62, 8.94, 35.37], [3.22, 2.1, 35.37], [4.62, 4.38, 35.37], [3.22, 5.0, 33.18], [4.62, 7.27, 33.18], [3.22, 0.44, 33.18], [4.62, 2.72, 33.18], [3.22, 3.33, 31.0], [4.62, 5.61, 31.0], [3.22, 7.89, 31.0], [4.62, 1.05, 31.0], [3.22, 1.66, 28.81], [4.62, 3.94, 28.81], [3.22, 6.22, 28.81], [4.62, 8.5, 28.81], [3.22, 9.11, 26.62], [4.62, 2.27, 26.62], [3.22, 4.55, 26.62], [4.62, 6.83, 26.62]], "relaxed_positions_A": [[2.09, 5.29, 7.24], [4.9, 3.83, 7.25], [0.72, 8.23, 7.94], [3.53, 0.88, 7.94], [0.45, 5.01, 7.91], [3.26, 4.1, 7.91], [2.48, 8.51, 8.06], [5.29, 0.6, 8.06], [5.39, 6.77, 8.11], [2.58, 2.34, 8.12], [0.81, 2.08, 9.58], [3.62, 7.04, 9.58], [0.5, 4.29, 9.67], [3.31, 4.82, 9.67], [4.61, 2.23, 10.95], [1.8, 6.89, 10.95], [2.04, 0.62, 10.96], [4.85, 8.5, 10.96], [4.15, 3.98, 11.05], [1.34, 5.13, 11.05], [3.77, 0.75, 11.59], [0.96, 8.36, 11.59], [2.46, 3.98, 12.0], [5.26, 5.14, 12.0], [3.73, 0.58, 13.46], [0.93, 8.54, 13.46], [2.35, 3.78, 13.87], [5.16, 5.34, 13.87], [2.08, 0.57, 14.37], [4.89, 8.54, 14.37], [4.07, 3.96, 14.45], [1.26, 5.16, 14.45], [1.49, 2.28, 14.45], [4.3, 6.84, 14.45], [2.53, 6.43, 15.89], [5.34, 2.69, 15.89], [2.53, 8.78, 15.89], [5.34, 0.34, 15.89], [0.76, 6.84, 17.33], [3.57, 2.28, 17.33], [3.8, 5.16, 17.34], [0.99, 3.96, 17.34], [0.17, 8.54, 17.42], [2.98, 0.57, 17.42], [5.53, 5.34, 17.92], [2.72, 3.78, 17.92], [4.14, 8.54, 18.33], [1.33, 0.58, 18.33], [5.41, 5.14, 19.78], [2.6, 3.97, 19.78], [4.03, 8.31, 20.19], [1.22, 0.81, 20.19], [3.76, 5.11, 20.69], [0.95, 4.01, 20.69], [0.11, 8.59, 20.82], [2.92, 0.53, 20.82], [3.18, 6.81, 20.77], [0.37, 2.3, 20.77], [4.29, 1.73, 22.24], [1.47, 7.38, 22.24], [4.27, 4.15, 22.18], [1.46, 4.96, 22.19], [2.41, 2.25, 23.49], [5.23, 6.85, 23.49], [0.0, 0.52, 23.8], [2.81, 8.59, 23.78], [1.98, 3.99, 23.65], [4.79, 5.11, 23.65], [1.71, 0.84, 24.42], [4.52, 8.26, 24.43], [0.41, 4.19, 24.68], [3.22, 4.92, 24.68], [0.35, 8.46, 37.76], [1.75, 1.62, 37.76], [0.35, 3.9, 37.76], [1.75, 6.18, 37.76], [0.35, 6.79, 35.57], [1.75, 9.07, 35.57], [0.35, 2.23, 35.57], [1.75, 4.51, 35.57], [0.35, 5.12, 33.39], [1.75, 7.4, 33.39], [0.35, 0.56, 33.39], [1.75, 2.84, 33.39], [0.34, 3.41, 31.19], [1.75, 5.68, 31.18], [0.34, 7.95, 31.2], [1.74, 1.12, 31.21], [0.35, 1.69, 29.02], [1.76, 3.96, 28.94], [0.34, 6.22, 28.97], [1.74, 8.52, 29.01], [0.33, 9.14, 26.78], [1.8, 2.2, 26.82], [0.37, 4.45, 26.59], [1.72, 6.9, 26.77], [3.15, 8.46, 37.76], [4.56, 1.62, 37.76], [3.15, 3.9, 37.76], [4.56, 6.18, 37.76], [3.15, 6.79, 35.57], [4.56, 9.07, 35.57], [3.15, 2.23, 35.57], [4.56, 4.51, 35.57], [3.15, 5.12, 33.39], [4.56, 7.4, 33.39], [3.15, 0.56, 33.39], [4.56, 2.84, 33.39], [3.15, 3.4, 31.2], [4.55, 5.68, 31.17], [3.16, 7.96, 31.2], [4.56, 1.13, 31.2], [3.14, 1.66, 29.06], [4.55, 3.94, 28.93], [3.14, 6.24, 28.95], [4.57, 8.52, 28.99], [3.13, 9.09, 26.8], [4.52, 2.19, 26.82], [3.19, 4.6, 26.58], [4.58, 6.89, 26.77]], "largest_force_eV_per_A": 0.07}, "notes_on_the_results": {"known_limit": "Against measurements of liquid metals on crystals with a gap, this method's works of separation did worse than predicting no change. They are those of ideal, clean faces, and can be many times the measured ones, above all on diamond, SiC and nitrides. ", "warnings": ["The slab of CaGa₄O₇ carries a field, by which its levels are put 0.20 eV lower at the interface than in its middle. The values are less sure for that.", "Real MnGa of this structure is a ferromagnet (arXiv:1309.0298), unlike this order."]}, "run_times": ["structure search with the learned potential PET-MAD and D3 (120 atoms): 433 s on 16 vCPUs (AMD EPYC).", "r²SCAN+rVV10 potentials and edges of a bulk crystal in our DFT code (24 atoms): 10 s on 16 vCPUs (AMD EPYC).", "HSE06 band edges of a bulk crystal in our DFT code (24 atoms): 11 s on 60 vCPUs (AMD EPYC).", "r²SCAN+rVV10 relaxation of a slab in our DFT code, 8 runs (48 to 120 atoms): 55 to 3,770 s each on 16 vCPUs (AMD EPYC, Intel Xeon).", "r²SCAN+rVV10 single point of a slab in our DFT code, 3 runs (120 atoms): 263 to 381 s each on 60 vCPUs (AMD EPYC, Intel Xeon).", "r²SCAN+rVV10 single point of a slab in our DFT code, 4 runs (48 to 72 atoms): 64 to 176 s each on 16 vCPUs (AMD EPYC, Intel Xeon)."]}